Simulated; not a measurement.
{"formula": "YAuZn2", "space_group": "Cmcm", "property": "plasma frequency and Fermi velocity", "method": {"name": "r²SCAN", "program": "The DFT code and BoltzTraP2 26.3.1", "known_error": "In our tests on 28 metals, its plasma frequencies missed the measured ones by 13% in the median and were mostly too high, most of all in the magnets Fe and FeSn, at 1.7 and 2.6 times the measured."}, "notes": ["BoltzTraP2 interpolated the bands from 642 irreducible k-points. The sums over the Fermi surface are at 300 K, without spin–orbit coupling. The plasma frequency is Drude's, unscreened. All electrons are taken to have one mean free path λ, which isn't calculated. Correlations that make electrons heavier are left out."], "values": {"plasma_frequency_eV": 4.67, "rms_fermi_velocity_1e5_m_per_s": 5.15, "resistivity_times_mean_free_path_1e-16_ohm_m2": 12.7, "lowest_plasma_frequency_eV": 4.34, "highest_plasma_frequency_eV": 5.11, "resistivity_times_mean_free_path_along_best_axis_1e-16_ohm_m2": 11.2, "resistivity_times_mean_free_path_along_worst_axis_1e-16_ohm_m2": 14.0}, "structure": {"cell": {"a": 4.484, "b": 9.925, "c": 6.748}, "sites": [["Y", "4c", 0, 0.09, 0.25], ["Au", "4c", 0, 0.7934, 0.25], ["Zn", "8f", 0, 0.3782, 0.0602]], "relaxed_in": "r²SCAN", "starting_structure": "a calculated one from the Alexandria database"}, "ground_state": {"method": "r²SCAN", "program": "dft", "energy_above_hull_meV_per_atom": 13, "magnetic_order": "none"}, "notes_on_the_results": {"notes": ["The plasma frequency is 5.11 eV along c, 4.53 along a and 4.34 along b, with a root mean square of 4.67. On their own k-mesh, these sums have 0.59 states per eV and atom at the Fermi level.", "The resistivity times λ is 11.2 × 10⁻¹⁶ Ω m² along c, 13.3 along b and 14.0 along a, with a harmonic mean of 12.7."]}, "run_times": {"this_property": ["r²SCAN single point with band energies (8 atoms, 288 k-points, bands at 108 k-points): 21 s on 4 vCPUs (AMD EPYC).", "r²SCAN single point with band energies, 4 runs (8 atoms, 288 k-points): from 11 s (bands at 240 k-points) to 14 s (bands at 320 k-points) on 16 vCPUs (AMD EPYC), summing to 51 s.", "BoltzTraP2, band interpolation and Boltzmann transport, 3 runs (8 atoms, 6 bands): from 7 s (108 irreducible k-points) to 10 s (642 irreducible k-points) on 4 vCPUs (AMD EPYC), summing to 26 s.", "Together these used 17 vCPU-minutes."]}}